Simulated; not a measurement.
{"formula": "CsLiHgTe2", "space_group": "I-4m2", "property": "doping limits", "method": {"name": "r²SCAN+rVV10 supercells of the charged native defects, at one k-point, corrected for their size, and set against HSE06's band edges", "program": "VASP 6.6.1, with our DFT code for the band edges and the permittivity, and pydefect 0.10.1 for the correction", "known_error": "Where two crystals' limits differed by 0.75 eV or more, the one with the lower value had reached the higher measured carrier density in 26 of 26 p-type pairs, mostly against three oxides, and 36 of 47 n-type ones, and in wide gaps the limits can be too hopeful by 0.7 eV or more."}, "notes": ["The limits are from vacancies of Cs, Li, Hg and Te; interstitial Cs, Li, Hg and Te; the antisites Te on Cs, Te on Li, Te on Hg, Cs on Te, Li on Te, Hg on Te, Hg on Cs, Hg on Li, Cs on Hg and Li on Hg. Net charges are in brackets, with any spin. With its electrons paired, each is taken at its usual charges, or, if it has none, at growing charges of both signs, up to one that is too great for it, and beyond 4 only as far as its ions' full charges lead. Unpaired electrons are tried where one of those states has a level for them. A listed state needn't be the defect's stable one anywhere in the gap, and at a high charge may include carriers that the host traps beside it. The supercell has 50 atoms, and its images lie 10.7 Å apart. There, at one mean-value k-point, away from Γ, VASP relaxed 78 defect structures with PBEsol, and then, with r²SCAN+rVV10, each defect's best at each charge that it held. A relaxation stops, often at its first step in the second functional, once it is predicted to gain under 4 meV more in the first or 8 meV in the second, and that gain is counted. One that runs out of steps may have up to 50 meV left. The size correction (after Kumagai and Oba) uses a static permittivity of 10.1 to 13.8 by axis.", "A limit is the Fermi level at which the first of these native defects costs nothing, and says nothing of whether a dopant dissolves or is shallow.", "The remaining notes are on the crystal's structure and ground state.", "Without spin–orbit coupling, a narrow gap in r²SCAN+rVV10 of a compound of Sb, Te, Hg or Tl can be too wide as well as too narrow.", "With spin–orbit coupling a gap in r²SCAN+rVV10 is usually too narrow, so it needn't be nearer the real one than the gap without."], "caution": "The crystal's structure or ground state is in some doubt; see the notes after the results.", "structure": {"cell": {"a": 4.621, "c": 15.528}, "sites": [["Cs", "2a", 0, 0, 0], ["Li", "2c", 0, 0.5, 0.25], ["Hg", "2d", 0, 0.5, 0.75], ["Te", "4e", 0, 0, 0.3593]], "relaxed_in": "r²SCAN+rVV10", "starting_structure": "a guess, made by putting other elements into another crystal's structure, and relaxing or resizing it with learned potentials"}, "values": {"host_band_gap_eV": 1.5, "p_type_limit_above_valence_band_eV": -0.11, "n_type_limit_below_conduction_band_eV": 0.27, "growth_for_these_limits": "the best for each doping"}, "ground_state": {"method": "r²SCAN+rVV10", "program": "our DFT code", "energy_above_hull_meV_per_atom": 0, "magnetic_order": "none"}, "notes_on_the_results": {"notes": ["Aligned by the mean electrostatic potential, HSE06's valence-band top lies 0.23 eV below r²SCAN+rVV10's, and its conduction-band bottom 0.17 eV above r²SCAN+rVV10's, whose gap is 1.10 eV with the supercell's settings. These values leave out spin–orbit coupling, which narrows the ground state's gap by 0.22 eV. The chemical potentials are bounded by the crystal's competing phases, calculated in our DFT code with r²SCAN+rVV10 at 0 K. Any lower form of its own formula is ignored.", "p-type limit: −0.11 eV, counted from the valence-band top into the gap, and so inside the band. Only with the Fermi level there would Hg on Li (+) cost nothing. By HSE06's edges that is too near the edge to tell whether p-type doping is hindered. This is in the growth that favours p-type doping most, with chemical potentials, counted from the elements at 0 K, of −2.00 eV for Cs, −1.66 eV for Li, −0.54 eV for Hg and −0.21 eV for Te, in equilibrium with solid Li₂Te from the Materials Project, solid Cs₂Te₃ from the Materials Project and solid Cs₂Te₂ from the Materials Project.", "In that growth, with the Fermi level at the valence-band top, the formation energies, in the order in which the donors would pin it, are 0.11 eV for Hg on Li (+), 0.22 eV for interstitial Li (+), 0.47 eV for the Te vacancy (2+), 0.88 eV for Cs on Te (3+), 0.61 eV for Te on Hg (2+), 0.73 eV for Hg on Te (2+), 1.17 eV for Te on Li (3+), 0.81 eV for interstitial Hg (2+), 1.41 eV for Li on Te (3+), 1.16 eV for Te on Li (2+, spin 1/2), 1.65 eV for Cs on Te (2+, spin 1/2), 1.77 eV for Te on Cs (2+, spin 1/2), 1.79 eV for Li on Te (2+, spin 1/2), 0.95 eV for Te on Hg (+, spin 1/2), 1.11 eV for Te on Li (+), 1.23 eV for Te on Cs (+), 1.50 eV for Hg on Te (+, spin 1/2), 1.65 eV for Hg on Cs (+), 1.81 eV for interstitial Hg (+, spin 1/2), 1.84 eV for interstitial Cs (+), 2.17 eV for Cs on Te (+) and 2.20 eV for Li on Te (+). Where a defect costs more at a greater charge, by these energies it never takes that charge with the Fermi level in the gap. Hg on Li (+) has 4 Te at 2.87 Å and 4 Hg at 3.47 Å, where Li had 4 Te at 2.87 Å and 4 Hg at 3.27 Å.", "n-type limit: 0.27 eV, counted from the conduction-band bottom into the gap. With the Fermi level there, the Li vacancy (−) and Li on Hg (−) cost nothing. By HSE06's edges that is too near the edge to tell whether n-type doping is hindered. This is in the growth that favours n-type doping most, with chemical potentials, counted from the elements at 0 K, of −1.83 eV for Cs, −1.67 eV for Li, 0.00 eV for Hg and −0.56 eV for Te, in equilibrium with elemental Hg and solid Cs₂HgTe₂ from our own calculations.", "In that growth, with the Fermi level at the conduction-band bottom, the formation energies, in the order in which the acceptors would pin it, are −0.27 eV for the Li vacancy (−), −0.27 eV for Li on Hg (−), 0.11 eV for the Hg vacancy (2−), 0.79 eV for the Te vacancy (2−), 0.45 eV for the Cs vacancy (−), 1.31 eV for Hg on Te (2−), 2.11 eV for Te on Cs (3−), 2.74 eV for Te on Li (3−), 1.00 eV for the Te vacancy (−, spin 1/2), 2.26 eV for Te on Cs (2−, spin 1/2), 2.34 eV for Te on Li (2−, spin 1/2), 1.24 eV for the Hg vacancy (−, spin 1/2), 2.78 eV for interstitial Te (2−), 1.39 eV for Hg on Te (−, spin 1/2), 1.59 eV for Te on Li (−), 1.88 eV for Li on Te (−), 2.08 eV for Cs on Hg (−), 2.11 eV for Te on Cs (−), 2.58 eV for interstitial Te (−, spin 1/2) and 2.58 eV for Cs on Te (−). Where a defect costs more at a greater charge, by these energies it never takes that charge with the Fermi level in the gap. For Li on Te (3−) there is only a rough estimate from PBEsol, by which it would pin the Fermi level later. Around the Li vacancy (−), its 4 nearest Te (at first 2.87 Å away) move about 0.1 Å outwards, and its 4 nearest Hg (at first 3.27 Å away) move about 0.15 Å inwards.", "Te on Cs (3+), Te on Hg (4+), Te on Hg (3+), Hg on Te (4+) and Hg on Te (3+) are left out, since each doesn't hold that charge here, and takes electrons from the valence band or from distant atoms. Cs on Te (3−), Hg on Te (4−) and Hg on Te (3−) are left out, since each doesn't hold that charge here, and gives electrons to the conduction band or to distant atoms. Whether a defect holds a charge was tested only in PBEsol or r²SCAN, so a state that is left out might be held with the Fermi level between r²SCAN's band edge and HSE06's. The p-type limit lies beyond r²SCAN's own band edge, so such a state could pin the Fermi level sooner. A hole or an electron in a wide orbital that is made of a band's own states is taken to move with that band's edge from r²SCAN to HSE06. The formation energies above include that change, which is 0.23 eV for Te on Cs (2+, spin 1/2) and 0.23 eV for the Hg vacancy (−, spin 1/2).", "The remaining notes are on the crystal's structure and ground state.", "Learned potentials relaxed some other structures of this formula and put them higher, and DFT didn't calculate them, so one may still be lower."]}, "run_times": {"this_property": ["Our DFT code, r²SCAN single point, 2 runs (5 atoms): 5 s (75 k-points) and 7 s (243 k-points) on 4 vCPUs (Intel Xeon).", "Our DFT code, r²SCAN single point with band energies, 3 runs (5 atoms): from 9 s (75 k-points, bands at 3 k-points) to 16 s (75 k-points, bands at 54 k-points) on 4 vCPUs (Intel Xeon), summing to 36 s.", "Our DFT code, HSE06 single point (5 atoms, 147 k-points): 51 s on 16 vCPUs (Intel Xeon).", "Our DFT code, r²SCAN DFPT Γ-point phonons, permittivity and Born charges with their ground state (5 atoms, 147 k-points, 588-point k-mesh for the density and further k-points of its own for the field's response): 61 s on 16 vCPUs (Intel Xeon).", "pydefect, finite-size charge corrections, 120 runs: 1 to 4 s each on 4 vCPUs, summing to 4.9 min.", "Its runs, timed or not, include those on the perfect crystal, and any on an element, but not those behind its hull of competing phases."]}}